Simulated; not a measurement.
{"formula": "Li2ThSnCl8", "space_group": "P-1", "property": "refractive index and optical absorption", "method": {"name": "r²SCAN+rVV10 by independent particles, moved to HSE06's gap, without excitons, local fields, phonons or spin–orbit coupling", "program": "dft", "known_error": "In our tests on 54 crystals with direct gaps over 1.2 eV, it missed the refractive index measured below the gap by 3% on average, while Abbe numbers were about a quarter too high, and absorption near the edge was often only half the measured."}, "notes": ["The onsets rest on HSE06's gap, which is too narrow in such halides, and leave out excitons, which lower a real edge and so take back part of that error. In our tests on five, that gap lay from 1.5 eV under the measured edge of absorption to 0.3 above it.", "Coordinates of k are in the reciprocal axes of the conventional cell.", "The remaining notes are on the crystal's structure and ground state.", "The gap of a halide in r²SCAN+rVV10 is typically 25 to 35% too narrow, by our tests."], "caution": "Some of these results are doubtful; see the notes after them.", "values": {"refractive_index_at_long_wavelengths": 1.84, "electronic_permittivity": 3.39, "refractive_index_at_589_nm": 1.89, "refractive_index_at_589_nm_by_polarisation": {"at 31° from b": 1.82, "at 38° from a": 1.9, "at 7° from c": 1.94}, "birefringence_at_long_wavelengths": 0.101, "birefringence_at_589_nm": 0.117, "abbe_number": 24, "onset_of_direct_absorption_at_1_per_μm_eV": 4.39, "onset_above_band_gap_eV": 0.12, "onset_of_direct_absorption_at_10_per_μm_eV": 4.45, "direct_absorption_at_589_nm_per_μm": 0, "efficiency_of_an_ideal_solar_cell_0.5_μm_thick_by_direct_absorption_percent": 0.0}, "structure": {"cell": {"a": 6.309, "b": 6.535, "c": 8.562, "alpha": 72.21, "beta": 90.04, "gamma": 78.61}, "sites": [["Li", "2i", 0.4535, 0.363, 0.6716], ["Th", "1a", 0, 0, 0], ["Sn", "1b", 0, 0, 0.5], ["Cl", "2i", 0.1088, 0.2382, 0.1817], ["Cl", "2i", 0.1011, 0.2592, 0.7024], ["Cl", "2i", 0.3952, 0.7465, 0.0572], ["Cl", "2i", 0.4122, 0.7403, 0.5533]], "relaxed_in": "r²SCAN+rVV10", "starting_structure": "a calculated one from the Alexandria database"}, "ground_state": {"method": "r²SCAN+rVV10", "program": "dft", "energy_above_hull_meV_per_atom": 83, "magnetic_order": "none"}, "notes_on_the_results": {"notes": ["Every transition is moved up by 0.71 eV, which makes the least direct gap 4.36 eV, as in HSE06. The band gap in HSE06 is 4.27 eV, and without phonons nothing is absorbed between the two.", "The transition across r²SCAN+rVV10's least direct gap, at the zone-boundary point k = (0.5, 0, −0.5), is forbidden or nearly so: its Kane energy 2|p|²/m is under 0.01 eV. The first transition at that point whose mean Kane energy is 1 eV or more lies 0.24 eV higher. But absorption is strong just above that gap, so the transition across the least direct gap doesn't describe the edge.", "The polarisations' onsets lie close together: their spread, from where one reaches 1 per μm to where all do, is 0.06 eV.", "Up to 11 eV, the mean ε₂, smoothed by 0.1 eV, has peaks of 2.4 at 4.7 eV, 4.5 at 6.0 eV, 4.1 at 7.6 eV and 3.9 at 10.5 eV.", "Spin–orbit coupling, which is left out, narrows the least direct gap by 0.12 eV, and may move the onsets by as much."]}, "run_times": {"this_property": ["HSE06 single point with band energies (12 atoms, 18 k-points, bands at 8 k-points): 13 s on 16 vCPUs (Intel Xeon).", "r²SCAN+rVV10 single point with independent-particle optics (12 atoms, 60 k-points, 115 bands, k·p interpolation between the k-points): 36 s on 16 vCPUs (Intel Xeon).", "r²SCAN+rVV10 single point with independent-particle optics (12 atoms, 60 k-points, 1 k-point for the optics, 42 empty bands): 23 s on 16 vCPUs (Intel Xeon).", "Together these used 19 vCPU-minutes."]}}